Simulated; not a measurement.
{"formula": "Cs3Tm(PO4)2", "space_group": "P-3m1", "property": "band gap", "method": {"name": "HSE06, without phonons or spin–orbit coupling", "program": "our DFT code"}, "notes": ["HSE06's band edges were sought on its k-mesh, at points where the ground state's bands lie at or near their edges, and where its own levels pointed to a narrower gap. So a place that symmetry doesn't fix is usually taken from those bands, and is only rough.", "Real 4f levels can lie within the gap, and absorb light below it.", "Coordinates of k are in the reciprocal axes of the conventional cell.", "The remaining notes are on the crystal's structure and ground state.", "Tm is calculated as trivalent, with its 4f electrons held in the core, so their moment and levels are left out. Its PAW file is pslibrary's, regenerated with an added f projector that was set by agreement with VASP.", "Tm's empty 4f level may really lie below the conduction band, and narrow the gap."], "structure": {"cell": {"a": 5.724, "c": 8.569}, "sites": [["Cs", "1a", 0, 0, 0], ["Cs", "2d", "1/3", "2/3", 0.2279], ["Tm", "1b", 0, 0, 0.5], ["P", "2d", "1/3", "2/3", 0.704], ["O", "2d", "1/3", "2/3", 0.8822], ["O", "6i", 0.1856, 0.8144, 0.6439]], "relaxed_in": "r²SCAN", "starting_structure": "a guess, made by putting other elements into another crystal's structure, and relaxing or resizing it with learned potentials"}, "values": {"band_gap_eV": 6.69, "gap_type": "indirect", "valence_top_at": "A", "conduction_bottom_at": "Γ", "least_direct_gap_eV": 6.86, "least_direct_gap_at": "near k = (0, 0, 0.07)"}, "ground_state": {"method": "r²SCAN", "program": "our DFT code", "energy_above_hull_meV_per_atom": 0, "band_gap_eV": 5.71, "magnetic_order_without_4f_moments": "none"}, "notes_on_the_results": {"on_the_method": {"known_error": "In our tests on 19 crystals other than halides to which it gave over 6 eV, HSE06 missed the measured gap, mostly an edge of absorption, by 0.65 eV on average, and was usually too narrow."}}, "run_times": {"this_property": ["Our DFT code, HSE06 single point with band energies (14 atoms, 36 k-points, bands at 4 k-points): 64 s on 16 vCPUs (Intel Xeon)."]}}